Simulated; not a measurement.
{"formula": "CaCO3", "space_group": "P-1", "property": "large polarons", "method": {"name": "r²SCAN, by Fröhlich's model and Feynman's solution of it, from the band masses, the Born charges and the vibrations at Γ", "program": "dft", "known_error": "In our tests on six simple semiconductors and halides, the electrons' coupling lay within 20% of the value that follows from measurements in five (listed by Devreese, arXiv:cond-mat/0004497) and was half of it in CuCl (whose measured phonon we took from memory), and holes, edges of d or f bands and compounds of Pb, Bi or Po weren't tested."}, "notes": ["Masses are in electron masses, at the polar phonons' energy from each band edge, and α is the Fröhlich coupling. The model leaves out short-range forces, which can trap a carrier whatever its α.", "Here k is in the reciprocal vectors of the cell that is given.", "The remaining notes are on the crystal's structure and ground state.", "The gap in r²SCAN is typically 20 to 30% too narrow, by our tests."], "structure": {"cell": {"a": 3.838, "b": 5.016, "c": 6.528, "alpha": 95.61, "beta": 106.39, "gamma": 90.37}, "sites": [["Ca", "2i", 0.1021, 0.3148, 0.2566], ["C", "2i", 0.4937, 0.198, 0.7489], ["O", "2i", 0.2033, 0.7334, 0.1098], ["O", "2i", 0.3176, 0.3827, 0.6415], ["O", "2i", 0.3809, 0.9534, 0.7098]], "relaxed_in": "r²SCAN", "starting_structure": "a calculated one from the Materials Project"}, "values": {"electron_frohlich_coupling": 5.04, "electron_polaron_binding_meV": 316, "electron_polaron_mass_m_e": 6.8, "hole_frohlich_coupling": 8.12, "hole_polaron_binding_meV": null, "hole_polaron_mass_m_e": null, "mean_longitudinal_polar_phonon_meV": 58}, "ground_state": {"method": "r²SCAN", "program": "dft", "energy_above_hull_meV_per_atom": 7, "magnetic_order": "none"}, "notes_on_the_results": {"notes": ["ε∞ is 2.68 and ε₀ is 7.74, and 1/ε∞ − 1/ε₀, as a mean over directions, is 0.244. The longitudinal polar modes that screen most lie between 31 and 193 meV. One mean stands for them only roughly.", "Electrons, at a point near k = (0.13, 0.11, −0.46): the conductivity mass is 1.6, and α uses ⟨√m⟩² = 1.6. Summed over the polar modes, α is 5.04, and with a mean phonon of 58 meV the length √(ħ/2mω) is 6.3 Å. The polaron is bound by 316 meV, and its mass is 6.8.", "Holes, at the zone-boundary point k = (0.5, 0, −0.5): the conductivity mass is 3.7, and α uses ⟨√m⟩² = 4.0. Summed over the polar modes, α is 8.12, and with a mean phonon of 57 meV the length √(ħ/2mω) is 4.1 Å. The polaron is bound by 561 meV, and its mass is 210. By direction and band, the masses run from about 2.2 to 9.4 or more, so one mass stands for them only roughly. The polaron's binding and mass count as no value, since so strongly coupled a carrier may well trap itself and hop, which a large polaron's model doesn't describe.", "The remaining notes are on the crystal's structure and ground state.", "The crystal lies 7 meV per atom above another structure of this formula, a measured one (COD 9000965) in space group R-3c."]}, "run_times": {"this_property": ["r²SCAN DFPT Γ-point phonons, permittivity and Born charges with their ground state (10 atoms, 84 k-points, further k-points of its own for the field's response): 16 s on 16 vCPUs (AMD EPYC).", "r²SCAN single point with band energies, 2 runs (10 atoms, 84 k-points): 7 s (bands at 189 k-points) and 10 s (bands at 393 k-points) on 16 vCPUs (AMD EPYC).", "r²SCAN single point with band energies (10 atoms, 84 k-points, bands at 1 k-point): 8 s on 4 vCPUs (AMD EPYC).", "Together these used 9.3 vCPU-minutes."]}}